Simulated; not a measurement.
{"formula": "Ag2WS4", "space_group": "P-42m", "property": "spin–orbit splittings at the band edges", "method": {"name": "r²SCAN with spin–orbit coupling", "program": "dft", "known_error": "In our tests on 11 semiconductors with no atom heavier than tellurium, r²SCAN's split-off energies were typically 5% under the measured ones (in Carrier and Wei, arXiv:cond-mat/0403409), while its gaps are usually too narrow, and its spin splittings have had only one test against measurement (Sakano et al., arXiv:1205.3005)."}, "notes": ["The bands, and so the gap, were made self-consistent with spin–orbit coupling, with no atom moved.", "Coordinates of k are in the reciprocal axes of the conventional cell.", "The remaining notes are on the crystal's structure and ground state.", "r²SCAN+rVV10 puts Cu's and Ag's filled d levels too high, so such a compound's gap is typically 0.6 to 1.1 eV too narrow, and can close."], "values": {"r²SCAN_gap_without_the_coupling_eV": 1.24, "r²SCAN_gap_with_the_coupling_eV": 1.22, "valence_top_at": "M", "conduction_bottom_at": "near k = (0.5, 0, 0.04)", "valence_spin_splitting_meV": 0, "valence_spin_splitting_coefficient_α_eV_Å": "under 0.05", "conduction_spin_splitting_meV": 43, "conduction_spin_splitting_coefficient_α_eV_Å": 0.43}, "structure": {"cell": {"a": 5.859, "c": 5.283}, "sites": [["Ag", "2e", 0.5, 0, 0], ["W", "1a", 0, 0, 0], ["S", "4n", 0.2129, 0.2129, 0.2614]], "relaxed_in": "r²SCAN+rVV10", "starting_structure": "a guess, made by putting other elements into another crystal's structure, and relaxing or resizing it with learned potentials"}, "ground_state": {"method": "r²SCAN+rVV10", "program": "dft", "energy_above_hull_meV_per_atom": 128, "magnetic_order": "none"}, "notes_on_the_results": {"notes": ["Without the coupling, neither edge is a threefold level that lies clear of the other bands, so no split-off energy is given.", "Spins at the valence edge: the band's two branches lie within 1 meV of each other. Near M they have no splitting that is linear in k, or one with a coefficient under 0.05 eV Å. The fit gives about 0.047, which is too small to be resolved here.", "Spins at the conduction edge: the band's two branches lie 43 meV apart. The edge lies 0.050 Å⁻¹ from X, where time reversal makes them meet, and 9.9 meV lower than the band there. Near X they part by 2αk, with a linear coefficient α of 0.43 eV Å along [0 0 1], 0.19 along [0 1 0], and next to nothing at right angles to both. The spins turn the opposite way to k as k goes round the point, in Dresselhaus's pattern. Their component along any one axis makes up at most 85% of their squared length, with each direction of k weighted by its splitting squared. Rashba's pattern makes up 0% of the spins' squared length, with the same weights.", "The remaining notes are on the crystal's structure and ground state.", "Another structure of this formula, one built by analogy with a form of Cu₂WS₄, in space group I-42m, lies 21 meV per atom below the crystal."]}, "run_times": {"this_property": ["r²SCAN single point, 2 runs (7 atoms): 9 s (48 k-points) and 14 s (200 k-points) on 4 vCPUs (AMD EPYC).", "r²SCAN single point with band energies, 2 runs (7 atoms, 48 k-points): 8 s (bands at 12 k-points) and 15 s (bands at 44 k-points) on 4 vCPUs (AMD EPYC).", "r²SCAN+SOC single point with band energies (7 atoms, 48 k-points, with a search for the band edges over many further k-points): 23 s on 16 vCPUs (AMD EPYC).", "Together these used 9.2 vCPU-minutes."]}}